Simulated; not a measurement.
{"material": "amorphous Al₅₆Nb₄₄ oxide", "family": "amorphous high-κ oxides", "design": {"base": "Al", "second": "Nb", "second_percent": 44, "third": null, "third_percent": 0, "fourth": null, "fourth_percent": 0, "nitrogen": 0}, "nominal_atomic_percent": {"Al": 19.05, "Nb": 14.97, "O": 65.99}, "method": "One cell of this glass, which learned potentials quenched from the melt and DFT then relaxed. One cell's values scatter about the glass's. Springs kept the hot anions from pairing. So fast a quench leaves more disorder than a real glass has, and the composition may really crystallise or unmix. VASP then calculated the cells in r²SCAN+rVV10 at one k-point, without spin. A cell counts as relaxed if no force is over 0.15 eV/Å. A learned potential proposes how the ions follow a strain or a field, and directions in which it slides are pinned. That can leave one cell's modulus a fifth too high. The moduli are Voigt's averages, an upper bound. Neighbours are counted within 1.32 times the cation's usual distance to its three nearest anions, and their means are over the cations. The mean bond length averages each kind of bond's median. The formation energy is from the elements' crystals and molecules, whose runs had their own cutoff and k-meshes, with no correction. The electrons' responses are plain r²SCAN's. The spectrum is of independent electrons on a finer mesh, with the empty bands raised by HSE06's shift. Tauc's line is fitted where α is 30,000 to 200,000 per cm, and no gap is given where it ends well below the cells' lowest transitions. The index is at 633 nm, from ε∞ in a finite field, with that spectrum's dispersion.", "check_against_measurements": {"summary": "Against measurements on dense films and bulk glasses of oxides and oxynitrides, this method's mean error, and its root-mean-square error in a change, were: density 1% low and 5% (45 cases); Young's modulus 18% low and 21% (29 cases); index 1% high and 3% (34 cases); dielectric constant κ 3% low and 37% (76 cases); Tauc gap 13% low and 23% (31 cases, and 1 with no value). Over amorphous materials of all sorts, they were 1% high and 2% for 50 bond lengths, and 1% high and 13% for 53 coordination numbers. No formation energy or thermal conductivity was compared.", "properties": {"density": {"bar": "met", "least_change_taken_as_resolved": "12%"}, "Young's modulus": {"bar": "missed, with an error in a change of 21% (23% among films), against a bar of 11% and 64% for predicting no change", "least_change_taken_as_resolved": "26%"}, "refractive index": {"bar": "missed, with an error in a change of 4.1% among films, against a bar of 3.5% and 19% for predicting no change", "least_change_taken_as_resolved": "7%"}, "dielectric constant κ": {"bar": "missed, with an error in a change of 37% (45% among films), against a bar of 15% and 90% for predicting no change", "least_change_taken_as_resolved": "57%"}, "Tauc gap": {"bar": "missed, with an error in a change of 23%, against a bar of 9% and 39% for predicting no change", "least_change_taken_as_resolved": "26%"}, "mean bond length": {"bar": "missed, with an error in a change of 2.7% among films, against a bar of 2% and 22% for predicting no change", "least_change_taken_as_resolved": "4%"}, "mean coordination number": {"bar": "missed, with an error in a change of 13% (15% among films), against a bar of 10% and 69% for predicting no change", "least_change_taken_as_resolved": "17%"}}}, "atoms_in_the_cell": {"Al": 19, "Nb": 15, "O": 66}, "density_g_per_cm3": 3.89, "youngs_modulus_gpa": 92.238, "mean_coordination": 4.912, "mean_bond_length_angstrom": 1.872, "formation_energy_ev_per_atom": -3.007, "static_dielectric_constant": 13.726, "refractive_index": 1.918, "tauc_gap_ev": 4.558, "bulk_modulus_gpa": 72.103, "shear_modulus_gpa": 35.84, "electronic_dielectric_constant": 3.542, "hse06_gap_between_levels_at_gamma_ev": 4.337, "failures": [], "structure_from_the_learned_potential": {"cubic_cell_side_angstrom": 10.861, "positions_angstrom": {"Al": [[1.679, 7.755, 5.317], [1.956, 6.15, 10.048], [0.467, 0.909, 10.399], [3.734, 2.479, 6.062], [2.548, 1.454, 9.002], [8.652, 0.546, 5.322], [9.825, 4.187, 5.862], [3.791, 5.26, 4.176], [8.377, 10.764, 10.235], [3.922, 8.403, 4.028], [3.552, 4.623, 1.481], [6.776, 4.342, 4.556], [10.337, 6.064, 8.929], [5.239, 4.693, 7.015], [9.177, 2.654, 0.519], [8.087, 5.66, 7.052], [10.792, 6.89, 1.249], [3.681, 1.265, 0.787], [6.374, 5.983, 1.845]], "Nb": [[0.55, 3.744, 2.827], [5.508, 10.847, 5.621], [1.51, 9.115, 8.3], [9.562, 8.636, 6.818], [7.99, 7.918, 10.625], [8.975, 6.635, 3.547], [8.574, 9.477, 2.804], [0.47, 1.384, 6.87], [5.735, 1.72, 8.685], [5.391, 9.776, 1.485], [1.904, 9.216, 0.636], [6.156, 2.609, 1.849], [2.038, 0.275, 3.544], [7.094, 4.901, 9.908], [1.951, 4.741, 6.892]], "O": [[1.27, 5.475, 8.514], [9.305, 10.86, 3.774], [2.188, 7.956, 9.795], [1.359, 0.724, 5.422], [0.273, 5.945, 10.604], [9.604, 5.855, 5.043], [7.405, 5.428, 3.314], [5.127, 9.135, 5.078], [2.31, 8.322, 6.89], [5.266, 2.866, 6.959], [10.225, 3.549, 4.188], [3.177, 5.316, 10.853], [1.298, 6.003, 5.796], [8.579, 3.859, 10.282], [7.925, 2.135, 1.612], [0.514, 3.418, 6.514], [5.52, 0.909, 1.063], [4.014, 1.011, 5.152], [2.625, 2.329, 7.421], [6.657, 10.024, 2.859], [3.116, 3.909, 5.252], [5.955, 3.444, 9.434], [6.596, 5.334, 7.948], [9.648, 5.043, 7.565], [0.658, 10.0, 10.293], [8.311, 9.272, 9.307], [10.02, 8.113, 2.621], [7.937, 4.236, 5.869], [6.389, 6.423, 10.818], [7.192, 0.997, 9.502], [1.397, 2.029, 3.159], [10.691, 3.107, 1.241], [8.504, 6.336, 9.455], [3.554, 10.136, 0.487], [0.715, 1.652, 8.809], [5.494, 0.185, 7.458], [3.205, 6.902, 4.533], [9.624, 1.137, 10.579], [7.622, 7.362, 1.8], [10.664, 7.788, 8.285], [8.143, 8.2, 4.238], [6.973, 0.935, 5.067], [4.145, 2.948, 1.335], [8.473, 10.086, 6.428], [10.806, 8.324, 5.476], [10.378, 5.621, 2.425], [6.508, 4.302, 1.021], [9.599, 1.701, 6.237], [2.364, 9.259, 4.293], [3.584, 0.53, 2.606], [4.446, 8.422, 2.376], [3.672, 5.152, 7.556], [8.224, 7.368, 6.863], [6.091, 2.995, 3.635], [5.377, 5.132, 5.281], [4.215, 1.471, 9.706], [2.073, 1.48, 10.842], [1.56, 7.613, 1.457], [2.574, 10.61, 8.464], [4.74, 5.488, 2.566], [0.079, 10.286, 7.485], [9.722, 7.849, 0.222], [1.16, 10.336, 2.058], [2.315, 4.654, 2.805], [6.18, 9.01, 0.085], [8.445, 9.945, 0.952]]}}, "structure_relaxed_by_dft": {"cubic_cell_side_angstrom": 10.814, "positions_angstrom": {"Al": [[1.628, 7.74, 5.202], [1.93, 6.075, 9.993], [0.529, 0.762, 10.448], [3.735, 2.425, 5.992], [2.611, 1.343, 9.02], [8.688, 0.699, 5.38], [9.708, 3.717, 6.091], [3.807, 5.221, 4.137], [8.296, 10.749, 10.265], [3.924, 8.364, 3.989], [3.511, 4.52, 1.454], [6.768, 4.247, 4.507], [10.277, 6.042, 8.864], [5.25, 4.696, 6.974], [9.161, 2.631, 0.514], [8.144, 5.703, 6.74], [10.706, 6.955, 1.268], [3.734, 1.173, 0.81], [6.298, 5.897, 1.76]], "Nb": [[0.502, 3.793, 2.899], [5.609, 10.796, 5.438], [1.56, 8.991, 8.26], [9.525, 8.673, 6.82], [7.879, 7.873, 10.54], [8.768, 6.693, 3.49], [8.5, 9.589, 2.923], [0.655, 1.313, 6.919], [5.746, 1.695, 8.566], [5.619, 9.661, 1.455], [2.024, 9.11, 0.613], [6.156, 2.575, 1.815], [1.902, 0.264, 3.445], [7.111, 4.844, 9.749], [1.927, 4.82, 6.783]], "O": [[1.237, 5.47, 8.453], [9.358, 0.135, 3.837], [2.278, 7.855, 9.772], [1.388, 0.664, 5.386], [0.25, 6.007, 10.573], [9.043, 6.055, 5.13], [7.328, 5.345, 3.222], [5.063, 9.056, 5.113], [2.288, 8.239, 6.79], [5.205, 2.883, 6.902], [10.218, 3.739, 4.349], [3.119, 5.19, 10.776], [1.18, 6.005, 5.656], [8.552, 3.723, 10.117], [7.935, 2.1, 1.63], [0.646, 3.358, 6.627], [5.544, 0.826, 1.095], [4.113, 1.002, 5.05], [2.653, 2.066, 7.351], [6.566, 10.139, 3.124], [3.074, 3.872, 5.215], [5.894, 3.475, 9.267], [6.682, 5.349, 7.786], [9.587, 4.973, 7.497], [0.73, 9.83, 10.216], [8.302, 9.283, 9.305], [9.871, 8.239, 2.64], [7.896, 4.026, 5.825], [6.351, 6.326, 10.702], [7.216, 1.068, 9.46], [1.187, 2.025, 3.179], [10.577, 3.265, 1.285], [8.524, 6.303, 9.465], [3.684, 10.037, 0.579], [0.772, 1.555, 8.863], [5.553, 0.233, 7.306], [3.192, 6.854, 4.47], [9.648, 1.03, 10.693], [7.417, 7.375, 1.81], [10.651, 7.763, 8.253], [8.0, 8.323, 4.253], [7.048, 1.125, 5.104], [4.168, 2.883, 1.288], [8.484, 10.166, 6.44], [10.718, 8.326, 5.434], [10.271, 5.75, 2.517], [6.532, 4.234, 0.937], [9.651, 1.846, 6.314], [2.319, 9.192, 4.151], [3.438, 0.634, 2.6], [4.572, 8.394, 2.374], [3.653, 5.195, 7.451], [8.188, 7.447, 7.008], [5.998, 2.961, 3.584], [5.378, 5.095, 5.217], [4.282, 1.408, 9.661], [2.135, 1.368, 0.023], [1.556, 7.599, 1.534], [2.65, 10.458, 8.477], [4.69, 5.413, 2.499], [0.149, 10.238, 7.462], [9.583, 7.919, 0.313], [1.101, 10.331, 1.882], [2.285, 4.596, 2.784], [6.032, 8.834, 10.707], [7.938, 9.963, 1.026]]}}, "run_times": ["melt and quench on the learned potential PET-MAD-S 1.6 (with VASP's single points, to correct its pressure), 6 runs (100 atoms): 3,961 to 5,962 s each on 4 vCPUs (Intel Xeon).", "r²SCAN+rVV10 relaxation in VASP, 6 runs (100 atoms): 253 to 2,005 s each on 16 vCPUs (AMD EPYC, Intel Xeon).", "r²SCAN response to a field in VASP, 4 runs (100 atoms): 1,147 to 3,046 s each on 16 vCPUs (AMD EPYC, Intel Xeon).", "r²SCAN+rVV10 force constants in VASP, 4 runs (100 atoms): 424 to 751 s each on 16 vCPUs (AMD EPYC, Intel Xeon).", "r²SCAN+rVV10 elastic constants in VASP, 6 runs (100 atoms): 616 to 2,523 s each on 16 vCPUs (AMD EPYC, Intel Xeon).", "HSE06 levels in VASP, 4 runs (100 atoms): 127 to 232 s each on 16 vCPUs (AMD EPYC, Intel Xeon).", "r²SCAN optical spectrum in VASP, 4 runs (100 atoms): 659 to 996 s each on 16 vCPUs (AMD EPYC)."]}